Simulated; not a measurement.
{"formula": "C16H14CaN2O4", "space_group": "C2/c", "property": "electric field gradients and quadrupole couplings", "method": {"name": "r²SCAN+rVV10", "program": "dft", "known_error": "In our tests on 74 crystals, 83 quadrupole couplings of various elements lay typically 10% from the measured ones, and within 25% four times in five, though small ones can be far off."}, "notes": ["The gradients are for atoms at rest. Vzz is the tensor's principal value of largest size. A coupling is the size of eQVzz/h, for the isotope's tabulated quadrupole moment Q (Stone, IAEA, INDC(NDS)-0833, 2021). A site's number counts its element's sites in the structure's order.", "Our tests had no ²H, and no ¹⁴N in a molecule. Where water or a CH₃, NH₃ or NH₄ group turns, a measured coupling is an average, and can be far smaller.", "The remaining notes are on the crystal's structure and ground state.", "The gap in r²SCAN+rVV10 is typically 20 to 30% too narrow, by our tests."], "caution": "Some of these results are doubtful; see the notes after them.", "structure": {"cell": {"a": 10.418, "b": 20.745, "c": 6.738, "beta": 104.48}, "sites": [["Ca", "4e", 0, 0.0517, 0.25], ["C", "8f", 0.0328, 0.2101, 0.3576], ["C", "8f", 0.0353, 0.3286, 0.3497], ["C", "8f", 0.07, 0.2695, 0.4586], ["C", "8f", 0.121, 0.1529, 0.6515], ["C", "8f", 0.1412, 0.2677, 0.6658], ["C", "8f", 0.1488, 0.4587, 0.9953], ["C", "8f", 0.1674, 0.209, 0.7621], ["C", "8f", 0.2286, 0.0509, 0.0821], ["O", "8f", 0.1236, 0.0208, 0.9905], ["O", "8f", 0.2316, 0.0869, 0.2319], ["N", "8f", 0.0569, 0.1529, 0.4557], ["H", "8f", 0.0667, 0.3731, 0.432], ["H", "8f", 0.0647, 0.4326, 0.9016], ["H", "8f", 0.1269, 0.4899, 0.4968], ["H", "8f", 0.1353, 0.106, 0.7254], ["H", "8f", 0.1744, 0.313, 0.7427], ["H", "8f", 0.1671, 0.4423, 0.1541], ["H", "8f", 0.2212, 0.2046, 0.9212]], "relaxed_in": "r²SCAN+rVV10", "starting_structure": "a measured one from the Crystallography Open Database"}, "values": {"sites": {"Ca": {"Vzz_1e21_V_per_m2": -0.77, "asymmetry": 0.02, "isotope": "43Ca", "quadrupole_coupling_size_MHz": 0.755, "highest_NQR_line_MHz": 0.162}, "C1": {"Vzz_1e21_V_per_m2": 2.33, "asymmetry": 0.79}, "C2": {"Vzz_1e21_V_per_m2": 2.86, "asymmetry": 0.36}, "C3": {"Vzz_1e21_V_per_m2": 2.89, "asymmetry": 0.09}, "C4": {"Vzz_1e21_V_per_m2": 3.23, "asymmetry": 0.53}, "C5": {"Vzz_1e21_V_per_m2": 3.82, "asymmetry": 0.16}, "C6": {"Vzz_1e21_V_per_m2": 0.49, "asymmetry": 0.98}, "C7": {"Vzz_1e21_V_per_m2": 2.83, "asymmetry": 0.18}, "C8": {"Vzz_1e21_V_per_m2": 3.98, "asymmetry": 0.34}, "O1": {"Vzz_1e21_V_per_m2": -12.0, "asymmetry": 0.73, "isotope": "17O", "quadrupole_coupling_size_MHz": 7.4, "highest_NQR_line_MHz": 2.05}, "O2": {"Vzz_1e21_V_per_m2": -13.3, "asymmetry": 0.31, "isotope": "17O", "quadrupole_coupling_size_MHz": 8.22, "highest_NQR_line_MHz": 2.42}, "N": {"Vzz_1e21_V_per_m2": -8.98, "asymmetry": 0.21, "Vzz_axis": "at 57° to its shortest bond (to C)", "isotope": "14N", "quadrupole_coupling_size_MHz": 4.44, "highest_NQR_line_MHz": 3.56}, "H1": {"Vzz_1e21_V_per_m2": 2.84, "asymmetry": 0.06, "isotope": "2H", "quadrupole_coupling_size_MHz": 0.196, "highest_NQR_line_MHz": 0.15}, "H2": {"Vzz_1e21_V_per_m2": 2.87, "asymmetry": 0.02, "isotope": "2H", "quadrupole_coupling_size_MHz": 0.199, "highest_NQR_line_MHz": 0.15}, "H3": {"Vzz_1e21_V_per_m2": 2.82, "asymmetry": 0.03, "isotope": "2H", "quadrupole_coupling_size_MHz": 0.195, "highest_NQR_line_MHz": 0.147}, "H4": {"Vzz_1e21_V_per_m2": 2.76, "asymmetry": 0.08, "isotope": "2H", "quadrupole_coupling_size_MHz": 0.191, "highest_NQR_line_MHz": 0.147}, "H5": {"Vzz_1e21_V_per_m2": 2.66, "asymmetry": 0.06, "isotope": "2H", "quadrupole_coupling_size_MHz": 0.184, "highest_NQR_line_MHz": 0.141}, "H6": {"Vzz_1e21_V_per_m2": 2.81, "asymmetry": 0.03, "isotope": "2H", "quadrupole_coupling_size_MHz": 0.194, "highest_NQR_line_MHz": 0.147}, "H7": {"Vzz_1e21_V_per_m2": 2.92, "asymmetry": 0.07, "isotope": "2H", "quadrupole_coupling_size_MHz": 0.202, "highest_NQR_line_MHz": 0.155}}}, "ground_state": {"method": "r²SCAN+rVV10", "program": "dft", "energy_above_hull_meV_per_atom": 146, "magnetic_order": "none"}, "notes_on_the_results": {"notes": ["By Löwdin's projections, N's p orbital along the axis of Vzz holds 1.57 electrons, and the two across it 1.16 each on average. These counts move charge from anions to cations, so they compare only between sites with like neighbours, and to about 0.03 electron. In our tests such counts followed large changes of a gradient, but not always those of about 10%.", "Where the asymmetry is near 1, Vzz's sign and axis say little."]}, "run_times": {"this_property": ["r²SCAN+rVV10 single point with electric field gradients (74 atoms, 60 k-points): 27 s on 16 vCPUs (AMD EPYC).", "r²SCAN+rVV10 single point (74 atoms, 60 k-points): 35 s on 16 vCPUs (AMD EPYC).", "Together these used 17 vCPU-minutes."]}}